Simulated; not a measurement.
{"material": "amorphous Fe₆₆B₁₇C₉Co₈", "nominal_atomic_percent": {"B": 17.0, "C": 9.0, "Co": 8.0, "Fe": 66.0}, "how_its_cells_were_made": "The learned potential PET-OMat-S 1.0 cooled 4 melts of about 100 atoms (starting temperature 2300 to 3100 K) at 64 to 84 K/ps, with its pressure corrected to DFT's, to 45% of their starting temperature, and then to 300 K in a few ps. VASP, in r²SCAN at one k-point, with collinear spin from a ferromagnetic start, then relaxed each glass's atoms and volume at 0 K. So fast a quench leaves more disorder than a real glass has, and the composition may really crystallise or unmix.", "cell": "Number 1 of 4. One cell's values scatter about the glass's.", "atoms_in_the_cell": {"B": 16, "C": 9, "Co": 8, "Fe": 64}, "structure": {"method": "A learned potential's quench, relaxed in r²SCAN by VASP.", "cubic_cell_side_angstrom": 9.909, "positions_angstrom": {"B": [[6.02, 9.22, 7.08], [5.79, 7.09, 9.09], [7.08, 0.06, 0.06], [1.12, 9.26, 1.31], [4.12, 1.85, 2.22], [0.35, 2.92, 3.56], [1.41, 1.45, 3.86], [4.33, 3.45, 2.99], [7.89, 2.52, 7.27], [9.46, 9.04, 5.76], [1.91, 9.81, 8.03], [8.61, 5.71, 6.41], [3.42, 2.26, 6.13], [8.6, 8.19, 2.59], [5.58, 7.54, 7.36], [4.82, 2.39, 9.19]], "C": [[2.04, 6.11, 2.55], [6.15, 9.01, 3.68], [4.44, 4.81, 6.11], [2.42, 3.83, 0.8], [5.69, 6.39, 2.13], [9.81, 4.67, 9.82], [0.92, 3.95, 7.0], [6.94, 3.91, 4.52], [7.93, 1.29, 3.33]], "Co": [[4.3, 6.95, 3.51], [8.32, 3.23, 3.19], [7.98, 4.33, 0.55], [5.36, 8.96, 9.05], [0.85, 5.6, 5.88], [0.61, 4.98, 3.4], [3.74, 4.25, 9.29], [1.51, 8.22, 6.32]], "Fe": [[5.07, 3.41, 4.94], [5.77, 5.51, 0.4], [9.85, 9.61, 7.74], [9.23, 3.7, 5.6], [9.1, 4.26, 8.07], [5.45, 3.21, 1.08], [5.19, 0.8, 0.74], [8.07, 5.44, 4.48], [6.01, 1.97, 3.17], [1.62, 3.1, 5.22], [5.0, 2.99, 7.23], [8.61, 5.8, 2.22], [3.77, 5.29, 1.78], [9.48, 1.33, 4.89], [9.34, 6.5, 9.68], [9.06, 9.22, 0.56], [3.21, 1.54, 8.05], [1.89, 0.72, 5.97], [3.22, 4.88, 4.35], [7.93, 9.45, 4.32], [7.36, 7.47, 0.71], [1.36, 3.53, 9.02], [6.01, 4.72, 2.95], [7.03, 4.35, 6.52], [1.01, 0.95, 9.76], [7.39, 6.05, 8.27], [6.6, 3.56, 8.83], [1.56, 5.54, 0.74], [6.89, 7.28, 3.34], [9.78, 1.12, 2.3], [5.0, 0.83, 5.86], [0.78, 9.22, 3.76], [1.28, 8.11, 9.34], [3.1, 9.03, 4.61], [1.78, 6.0, 8.07], [0.44, 7.36, 1.99], [3.53, 6.71, 6.21], [2.23, 3.08, 2.62], [5.03, 7.96, 1.25], [6.26, 1.13, 8.25], [2.73, 7.99, 1.94], [8.58, 1.46, 9.03], [7.56, 1.95, 1.2], [7.87, 0.36, 6.65], [9.55, 7.24, 7.33], [4.61, 9.75, 2.94], [3.14, 9.48, 9.87], [2.87, 4.12, 6.97], [0.2, 3.32, 1.31], [1.89, 6.98, 4.25], [3.09, 2.12, 0.45], [3.48, 1.78, 4.17], [7.5, 7.63, 6.09], [5.05, 5.53, 7.8], [5.71, 5.93, 5.18], [2.39, 0.59, 2.24], [7.17, 2.14, 5.32], [0.36, 2.06, 7.27], [3.7, 8.96, 7.31], [5.36, 8.39, 5.28], [7.12, 9.66, 2.14], [7.7, 8.63, 8.45], [9.39, 7.31, 4.51], [3.6, 6.89, 9.43]]}}, "density": {"method": "The volume that VASP's r²SCAN gave after the learned potential's quench.", "known_error": "Against 31 measured amorphous metals it was 3% high on average, and its root-mean-square error in a change was 9%.", "g_per_cm3": 7.38}}